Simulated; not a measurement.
{"formula": "TiBrCl", "space_group": "Pmn2_1", "property": "magnetic ordering temperature, exchange couplings and magnons", "method": {"name": "r²SCAN+U+rVV10 (U = 1.4 eV on Ti) fit to collinear orders' energies, with a classical Monte Carlo", "program": "The DFT code and UppASD 6.0.2", "known_error": "On oxides and fluorides with a U it was mostly too low, and came within a quarter of the measured ordering temperature for 7 of 9 in our first test but only 1 of 11 in a second, where it gave 0.1 to 2 times the measured one, and it was far too high for a ferromagnetic iodide."}, "notes": ["These values belong to the calculated collinear order, which may well not be the real one, and another order would have others.", "The couplings are from the energies of collinear orders, with the relaxed crystal held. 26 runs were made, in cells of up to 24 atoms. The k-meshes have 15 to 30 points.", "The model leaves out anisotropy, which can hold a collinear order against a small gain.", "The Curie–Weiss temperature is much rougher than an ordering temperature, and can have the wrong sign where couplings compete.", "A coupling's neighbours are the number of such pairs that an atom of its first site has, on average.", "With the same couplings, quantum spins S would have mean-field and Curie–Weiss temperatures (S + 1)/S times as large as these classical ones.", "With a U the couplings and magnons may still be too strong. Classical spins order too low, which can hide that in the temperature.", "An element's sites are numbered as they come in the structure.", "The remaining notes are on the crystal's structure and ground state.", "In our tests on five chlorides and bromides, the gap in r²SCAN with a U was up to 1.5 eV too narrow.", "r²SCAN+U+rVV10 can choose the wrong magnetic order, or give one to a crystal that really has none."], "caution": "Some of these results are doubtful; see the notes after them.", "values": {"neel_temperature_K": null, "mean_field_temperature_K": null, "curie_weiss_temperature_K": -140, "model_keeps_the_order": false, "magnon_bandwidth_meV": null, "mean_spins_with_what_they_induce_μB": {"Ti1": 2.0, "Ti2": 2.0}, "chief_couplings": [{"pair": "Ti1–Ti2", "distance_Å": 3.74, "neighbours": 2, "spins": "half opposed", "J_meV": -7.32}, {"pair": "Ti1–Ti2", "distance_Å": 3.86, "neighbours": 2, "spins": "half opposed", "J_meV": -5.25}, {"pair": "Ti1–Ti2", "distance_Å": 6.54, "neighbours": 1, "spins": "opposed", "J_meV": 0.03}, {"pair": "Ti1–Ti2", "distance_Å": 7.57, "neighbours": 2, "spins": "parallel", "J_meV": 0.01}, {"pair": "Ti1–Ti1", "distance_Å": 3.8, "neighbours": 2, "spins": "opposed", "J_meV": -5.37}, {"pair": "Ti1–Ti1", "distance_Å": 6.44, "neighbours": 4, "spins": "half opposed", "J_meV": 0.02}, {"pair": "Ti1–Ti1", "distance_Å": 6.58, "neighbours": 2, "spins": "opposed", "J_meV": -0.56}, {"pair": "Ti1–Ti1", "distance_Å": 7.6, "neighbours": 4, "spins": "parallel", "J_meV": 0.18}, {"pair": "Ti2–Ti2", "distance_Å": 3.8, "neighbours": 2, "spins": "opposed", "J_meV": -5.47}, {"pair": "Ti2–Ti2", "distance_Å": 6.42, "neighbours": 4, "spins": "half opposed", "J_meV": 0.02}, {"pair": "Ti2–Ti2", "distance_Å": 6.58, "neighbours": 2, "spins": "opposed", "J_meV": -0.75}, {"pair": "Ti2–Ti2", "distance_Å": 7.6, "neighbours": 4, "spins": "parallel", "J_meV": 0.27}]}, "structure": {"cell": {"a": 3.802, "b": 6.575, "c": 12.144}, "sites": [["Ti", "2a", 0, -0.0752, -0.0024], ["Ti", "2a", 0, 0.5647, 0.5], ["Br", "2a", 0, 0.2641, 0.8715], ["Br", "2a", 0, 0.903, 0.626], ["Cl", "2a", 0, 0.2381, 0.3859], ["Cl", "2a", 0, 0.5974, 0.1117]], "relaxed_in": "r²SCAN+U+rVV10 (U = 1.4 eV on Ti)", "starting_structure": "a calculated one from the Open Quantum Materials Database"}, "ground_state": {"method": "r²SCAN+U+rVV10", "program": "dft", "energy_above_hull_meV_per_atom": 4, "magnetic_order": "antiferromagnetic"}, "notes_on_the_results": {"notes": ["They are fitted to E = −Σ J e·e over pairs of unit vectors, so a positive J favours parallel spins. There are 16 couplings, out to 7.6 Å, which take in those of longer bonds. Of the couplings, 4 are too small to tell from none, and taken as none. The fit has no separate term for 2 bonds within that reach, the shortest at 6.55 Å, so their couplings are either missing or taken in by others. The fit misses the energies by 0.02 meV per spin, where those energies span 25 meV per spin.", "All of one atom's couplings add up to: Ti1 +12.6, Ti2 +13.5 meV. In such a sum each counts as positive where it favours this order. In the model, parallel spins lie 25 meV per spin above this order, with the structure held.", "Cooled in UppASD, the model ends in a spiral or canted state, 1.8 meV per spin below this order. That gain is 21.5% of the cooled state's energy. In that state the Ti1–Ti2 pairs at 3.74 Å that are parallel in this order have a mean cosine of −0.62, and the Ti1–Ti2 pairs at 3.86 Å that are parallel in this order have a mean cosine of −0.62.", "In a classical Monte Carlo (UppASD) the cooled state orders at 17 K, against 64 K in mean field. Since that state isn't the collinear order that was calculated, neither of its temperatures is given as a value. In one direction its order has next to no stiffness, since its layers or chains are hardly coupled or since couplings cancel, and a lone layer or chain of such spins never quite orders. So the Monte Carlo's figure is only an estimate: the temperature at which the order spreads across the finite sample that was simulated, or across one of its layers. Whether and where the real crystal orders would depend on its anisotropy and on quantum fluctuations, which are left out.", "The remaining notes are on the crystal's structure and ground state.", "The crystal's relaxation moved far from the starting structure."]}, "run_times": {"this_property": ["r²SCAN+U+rVV10 single point, 21 runs (24 atoms, spin-polarised): from 8 s (15 k-points) to 54 s (18 k-points) on 16 vCPUs, summing to 7.3 min.", "r²SCAN+U+rVV10 single point, 5 runs (spin-polarised): from 17 s to 39 s (both of those: 12 atoms, 30 k-points) on 4 vCPUs, summing to 2.4 min.", "UppASD, classical Heisenberg Monte Carlo temperature scan with the model's ground state (8 spins and 76 couplings per cell, supercells of some thousands of spins): 39 s on 16 vCPUs (AMD EPYC).", "Together these used 2.3 vCPU-hours."]}}